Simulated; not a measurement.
{"what": "The passage of one Sb atom through monolayer 1H-MoS₂ with Re in place of one Mo.", "series": ["Metals through monolayer 1H-MoS₂ with Re in place of one Mo (the metal changes)", "Sb through openings in monolayer 1H-MoS₂ (the opening changes)"], "method": "Plane-wave PAW DFT in our DFT code, with a smooth cutoff about 450 eV, Gaussian smearing of 0.01 eV, a dipole correction and a search for lower electronic states at each minimum and top. Structures, and every value that names no other method, are from r²SCAN+rVV10 on Γ alone, at its own lattice constant. The values of HSE06+rVV10, rev-vdW-DF2, RPBE are single points at those structures, and not their own minima or saddles. HSE06's rVV10 has our DFT code's own fitted damping. RPBE has no dispersion. Each value under energies includes the change that r²SCAN+rVV10 gave on a Γ-centred 3×3 k-mesh. The periodic cell is neutral, with one guest, and the sheet free-standing, with no substrate, metal film or field. Energies are static, with no zero-point or thermal terms, and with collinear spin and no spin–orbit coupling.", "search": "The learned potential PET-MAD-S 1.6 proposed the structures: it dropped the atom on up to ten spots of each face (or of one, where they're alike) and put it at 16 random places in the sheet, all within 2.4 Å of the defect's middle, and relaxed 8 ways through, of which 3 had their minima relaxed in DFT. The minima and tops given here were then relaxed in r²SCAN+rVV10, with every atom free and the cell fixed, the tops by a climbing elastic band. The atom was also dropped into the widest channel in r²SCAN+rVV10 itself. The path is the lowest over all those hops, which may be joined through copies by symmetry. Hops that looked far lower than the highest weren't climbed. No path was tried on which the atom stays behind in place of one of the sheet's, so a lower route may exist.", "lab_check": "The barriers are unchecked, as we found no measured one for a metal's passage through a known opening. Against related measurements, mostly on supported sheets or bulk crystals, r²SCAN+rVV10 missed two of our marks. Taking a top under the free atom's energy plus 0.3 eV as passable, it gave 4 of 5 reported outcomes (3 of them inferred with DFT's help), but not the only one that was blocked, Au at bilayer silica. For K on graphene it gave a binding 46% (0.46 eV) stronger, and a height just over 7% lower, than those on graphite, against marks of 25% and 7%. It met our marks on 6 bond lengths in graphene's holes (1.2% off on average; 4 are EXAFS fits of N-doped carbon powders) and on adatoms' sites and magnetism (5 of 6 right, but not Co's site).", "known_errors": "The search can miss a lower path or minimum. A second one, with other random starts and twice the effort, moved 5 of 58 random cases' barriers by over 0.1 eV: one down by 0.4 eV (53%), and four up by 8 to 14%. Another learned potential led DFT to a barrier over 0.1 eV lower in 2 of 27 (by 4 to 5%), and to such a deeper minimum in 1 of 28 (by 7% of its binding). Cells about twice as large moved 10 barriers by 0.05 eV on average (1.5% of their mean, but 45% of the smallest), and their binding energies by up to 7%, though the cases that depend most on the k-mesh weren't among them. In 4 cases VASP, on the same structures, differed by up to 0.02 eV in the barrier (at most 8%) and up to 0.13 eV in the binding energy (29% of that one).", "definitions": "A minimum counts if the guest has pulled none of the sheet's atoms from its place and lies within 3.2 Å of the defect's axis, or else only where no other was found. A landing is the lowest such one that an atom dropped from that side relaxed into, which can lie within the sheet, or at which the proposed paths stopped at over 2.1 Å from the middle on that side, if the way from there has the same top. A barrier is the path's top over that landing, so it leaves out the energy to get away again afterwards. The binding energy is the free atom's and the empty sheet's, less that of the deepest minimum that counts, which needn't lie on the path. A height is over the sheet's middle plane, as that lies about the atom. The solid metal is rhombohedral Sb.", "doubts": ["Some of these results are doubtful; see the notes after them."], "empty_sheet": {"cell": "Mo26S54Re1", "unstrained_lattice_constant_A": 3.172, "faces_are_alike": true, "widest_straight_channel_radius_to_the_nuclei_A": 1.83, "cell_moment_muB": {"r²SCAN+rVV10": 1.0, "HSE06+rVV10": 1.0, "rev-vdW-DF2": 1.0, "RPBE": 1.0}, "about_the_moments": "On the finer k-mesh r²SCAN+rVV10 gives the cell 0.78 μB, so these moments, and the splitting of any levels, come partly from the coarser one.", "highest_filled_and_lowest_empty_level_from_the_upper_vacuum_eV": {"r²SCAN+rVV10": [-4.59, -4.41], "HSE06+rVV10": [-4.72, -4.29]}, "about": "This is the lowest form that was found from starts near the plain cut. One whose atoms have hopped to other sites could be lower.", "largest_move_as_the_opening_relaxed_A": 0.03}, "free_atom_moment_muB": {"r²SCAN+rVV10": 3.0, "HSE06+rVV10": 3.0, "rev-vdW-DF2": 3.0, "RPBE": 3.0}, "outcome": "A trap lies on the path, out of which the atom has to climb about 6.3 eV in r²SCAN+rVV10, more than the barrier from above.", "energies": {"barrier_from_above_eV": {"r²SCAN+rVV10": 5.72, "HSE06+rVV10": 4.8, "rev-vdW-DF2": 5.84, "RPBE": 6.16}, "binding_energy_eV": {"r²SCAN+rVV10": 0.7, "HSE06+rVV10": 0.62, "rev-vdW-DF2": 1.1, "RPBE": 0.37}, "top_over_the_free_atom_eV": {"r²SCAN+rVV10": 5.03, "HSE06+rVV10": 4.19, "rev-vdW-DF2": 4.74, "RPBE": 5.79}, "deepest_minimum_over_the_solid_metal_eV": {"r²SCAN+rVV10": 2.09}, "top_over_the_solid_metal_eV": {"r²SCAN+rVV10": 7.82}, "deepest_minimum_over_an_adatom_on_the_perfect_sheet_eV": {"r²SCAN+rVV10": -0.42, "HSE06+rVV10": -0.31, "rev-vdW-DF2": -0.6, "RPBE": -0.57}, "top_over_an_adatom_on_the_perfect_sheet_eV": {"r²SCAN+rVV10": 5.3, "HSE06+rVV10": 4.49, "rev-vdW-DF2": 5.23, "RPBE": 5.59}}, "agreement": {"barrier_from_above": "The 4 functionals span 1.36 eV (24% of r²SCAN+rVV10's value), and agree on the sign.", "binding_energy": "The 4 functionals span 0.73 eV (104% of r²SCAN+rVV10's value), and agree on the sign.", "top_over_the_free_atom": "The 4 functionals span 1.60 eV (32% of r²SCAN+rVV10's value), and agree on the sign."}, "landing_from_above": {"height_A": 3.88, "nearest_neighbours_A": {"S": [2.3]}, "guest_hirshfeld_moment_muB": 0.0, "guest_bader_charge_e": 0.25, "largest_move_of_a_sheet_atom_A": 0.07, "cell_moment_muB": {"r²SCAN+rVV10": 0.0, "HSE06+rVV10": 0.0, "rev-vdW-DF2": 0.0, "RPBE": 0.0}, "highest_filled_and_lowest_empty_level_from_the_upper_vacuum_eV": {"r²SCAN+rVV10": [-4.96, -4.48], "HSE06+rVV10": [-5.13, -4.37]}}, "top_of_the_path": {"height_A": 0.28, "nearest_neighbours_A": {"S": [2.36, 2.45], "Re": [2.49], "Mo": [2.59, 2.65]}, "guest_hirshfeld_moment_muB": 0.04, "guest_bader_charge_e": 0.79, "sheet_bonds_opened": ["Mo–Re from 3.18 to 4.77 Å", "Re–S from 2.38 to 4.47 Å", "Re–S from 2.38 to 4.14 Å", "Mo–Re from 3.18 to 4.76 Å", "Mo–S from 2.41 to 3.02 Å"], "sheet_bonds_made": ["Re–S from 3.99 to 2.46 Å", "Re–S from 3.99 to 2.50 Å"], "largest_move_of_a_sheet_atom_A": 1.54, "cell_moment_muB": {"r²SCAN+rVV10": 0.0, "HSE06+rVV10": 0.0, "rev-vdW-DF2": 0.0, "RPBE": 0.0}, "highest_filled_and_lowest_empty_level_from_the_upper_vacuum_eV": {"r²SCAN+rVV10": [-5.08, -4.81], "HSE06+rVV10": [-5.36, -4.58]}, "energy_of_bending_the_sheet_alone_eV": 8.11}, "lower_minimum_with_an_atom_of_the_sheet_out_of_its_place": {"under_the_deepest_that_counts_eV": 0.67, "height_A": -1.86, "from_the_axis_A": 1.84, "nearest_neighbours_A": {"S": [2.22], "Mo": [2.69, 2.69], "Re": [2.72]}, "sheet_bonds_opened": ["Mo–S from 2.41 to 4.59 Å", "Re–S from 2.38 to 4.44 Å", "Mo–S from 2.41 to 4.59 Å"]}, "path": {"about": "From above to below, in r²SCAN+rVV10, without the finer mesh. Energies count from the landing from above, and the images' include the smearing's entropy.", "steps": [{"minimum_eV": 0.0, "height_A": 3.88, "nearest_neighbours_A": {"S": [2.3]}}, {"hop": "not climbed, as it looked far lower than the highest"}, {"minimum_eV": -0.67, "height_A": 1.86, "nearest_neighbours_A": {"S": [2.22], "Mo": [2.69, 2.69], "Re": [2.72]}}, {"hop": "a copy of another by symmetry", "top_eV": 5.68, "images_height_A": [1.86, 1.74, 1.67, 1.05, 0.75, 0.28, -0.0], "images_eV": [-0.67, 0.99, 3.99, 4.83, 4.95, 5.68, 5.36], "images_cell_moment_muB": [0.0, 0.0, 2.0, 0.0, 0.0, 0.0, 0.0]}, {"minimum_eV": 5.36, "height_A": 0.0, "nearest_neighbours_A": {"S": [2.39, 2.39], "Re": [2.48], "Mo": [2.61, 2.63]}}, {"hop": "climbed", "top_eV": 5.68, "images_height_A": [0.0, -0.28, -0.75, -1.05, -1.67, -1.74, -1.86], "images_eV": [5.36, 5.68, 4.95, 4.83, 3.99, 0.99, -0.67], "images_cell_moment_muB": [0.0, 0.0, 0.0, 0.0, 2.0, 0.0, 0.0]}, {"minimum_eV": -0.67, "height_A": -1.86, "nearest_neighbours_A": {"S": [2.22], "Mo": [2.69, 2.69], "Re": [2.72]}}, {"hop": "not climbed, as it looked far lower than the highest"}, {"minimum_eV": 0.0, "height_A": -3.88, "nearest_neighbours_A": {"S": [2.3]}}], "crosses_this_far_from_the_axis_A": 0.9, "higher_paths_tops_eV": [6.0, 6.1, 6.75]}, "structures": {"about": "Cartesian positions in Å, from r²SCAN+rVV10, of the guest and of 24 of the sheet's atoms about its way.", "cell": [[14.276, 8.242, 0.0], [-14.276, 8.242, 0.0], [0.0, 0.0, 17.0]], "empty": ["Mo 3.18 0.01 0.00", "S 4.76 -0.91 1.56", "S 4.76 -0.91 -1.56", "S -3.18 1.84 1.56", "S -3.18 1.84 -1.56", "Re 0.00 0.00 0.00", "S 1.57 -0.91 1.54", "S 1.57 -0.91 -1.54", "Mo -1.60 2.75 0.00", "S 0.00 1.81 1.54", "S 0.00 1.81 -1.54", "Mo 1.60 2.75 0.00", "S 3.18 1.84 1.56", "S 3.18 1.84 -1.56", "Mo -1.58 -2.76 0.00", "S 0.00 -3.67 1.56", "S 0.00 -3.67 -1.56", "Mo 1.58 -2.76 0.00", "S 3.17 -3.66 1.56", "S 3.17 -3.66 -1.56", "S -3.17 -3.66 1.56", "Mo -3.18 0.01 0.00", "S -1.57 -0.91 1.54", "S -1.57 -0.91 -1.54"], "landing_from_above": ["Sb 1.43 -0.83 3.88", "Mo 3.19 0.03 -0.03", "S 4.73 -0.90 1.55", "S 4.76 -0.92 -1.57", "S -3.17 1.83 1.55", "S -3.17 1.83 -1.56", "Re -0.04 0.03 -0.05", "S 1.58 -0.91 1.59", "S 1.56 -0.90 -1.54", "Mo -1.58 2.74 -0.01", "S 0.01 1.79 1.54", "S 0.00 1.84 -1.58", "Mo 1.59 2.73 -0.01", "S 3.18 1.82 1.56", "S 3.18 1.85 -1.58", "Mo -1.57 -2.75 -0.01", "S 0.01 -3.66 1.56", "S -0.02 -3.68 -1.58", "Mo 1.57 -2.78 -0.03", "S 3.15 -3.65 1.55", "S 3.18 -3.67 -1.57", "S -3.16 -3.66 1.56", "Mo -3.16 0.00 -0.01", "S -1.54 -0.90 1.54", "S -1.59 -0.92 -1.58"], "top_of_the_path": ["Sb 0.77 -0.53 0.40", "Mo 3.37 -0.06 0.10", "S 4.96 -1.00 1.59", "S 4.85 -0.96 -1.54", "S -3.07 1.76 1.51", "S -3.03 1.76 -1.47", "Re -1.33 0.77 0.08", "S 2.18 -0.96 2.23", "S 1.92 -1.08 -1.70", "Mo -1.57 3.22 0.02", "S -0.07 2.13 1.62", "S -0.03 2.02 -1.47", "Mo 1.64 2.85 0.06", "S 3.21 1.86 1.60", "S 3.16 1.79 -1.47", "Mo -1.64 -2.86 0.01", "S 0.02 -3.69 1.57", "S 0.02 -3.68 -1.56", "Mo 1.69 -2.91 -0.02", "S 3.28 -3.78 1.54", "S 3.29 -3.74 -1.59", "S -3.24 -3.72 1.55", "Mo -3.58 -0.25 -0.01", "S -1.90 -1.03 1.59", "S -1.76 -0.97 -1.50"]}, "notes_on_the_results": {"doubts": ["The finer k-mesh moved r²SCAN+rVV10's binding energy from 0.56 to 0.70 eV, so it probably depends on the cell's size too."]}, "run_times": ["relaxation with r²SCAN+rVV10 in our DFT code (3 atoms): 6 s on 8 vCPUs (AMD EPYC).", "starting structures, relaxed by the learned potential PET-MAD-S 1.6 (81 atoms): 41 s on 4 vCPUs (AMD EPYC).", "r²SCAN+rVV10 relaxations in our DFT code, with searches for lower electronic states, 14 runs (81 to 82 atoms): 72 to 753 s each on 16 vCPUs (AMD EPYC, Intel Xeon).", "a search for resting places and paths, by the learned potential PET-MAD-S 1.6 (82 atoms): 2,416 s on 8 vCPUs (AMD EPYC).", "r²SCAN+rVV10 climbing elastic band in our DFT code, with a search for lower electronic states at its top, 5 runs (82 atoms): 1,040 to 4,132 s each on 16 vCPUs (AMD EPYC, Intel Xeon).", "single points in our DFT code, with searches for lower electronic states, by r²SCAN+rVV10, rev-vdW-DF2, RPBE, 4 runs (1 to 82 atoms): 48 to 1,267 s each on 16 vCPUs (AMD EPYC, Intel Xeon).", "HSE06+rVV10 single point in our DFT code, started from r²SCAN+rVV10's, with searches for lower electronic states, 2 runs (82 atoms): 46 to 72 s each on one H100.", "single points in our DFT code, with searches for lower electronic states, by r²SCAN+rVV10 (81 atoms): 363 s on 16 vCPUs (Intel Xeon).", "HSE06+rVV10 single point in our DFT code, started from r²SCAN+rVV10's, with searches for lower electronic states, 2 runs (1 to 81 atoms): 15 to 29 s each on one H200.", "r²SCAN+rVV10 relaxation of the solid metal in our DFT code (2 atoms): 16 s on 8 vCPUs (AMD EPYC)."]}